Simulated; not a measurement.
{"fragment": "Al(CH2CHCH2)(C2H5)2", "formula": "AlC7H15", "face": "IrAl(110)", "about": "Part of a network of reactions for the thermal atomic layer deposition of IrAl on itself. The slab was cut from the crystal at rev-vdW-DF2's lattice (a = 3.006 Å), and is 6.5 Å thick, with its lowest 50% of atoms held and Al and Ir outermost. In rev-vdW-DF2 it had the lowest surface energy, by only 1 to 3%, of 8 endings of 5 low-index faces that aren't polar, each in its smallest cell, at chemical potentials midway between those of the film's equilibria with its two neighbouring solids. In rev-vdW-DF2's tests of this slab with Cl, CO and an adatom, a finer k-mesh than the energies' moved an energy of adsorption by up to 0.04 eV (2.2%), a wider cell (where the site was the same) by 0.02 eV (1.0%), and more held layers by 0.08 eV (4.1%), where the percentages are of those energies' mean size.", "method": "Plane-wave PAW DFT. rev-vdW-DF2 made the structures and vibrations, from starts that learned potentials proposed, and r²SCAN+rVV10, optB88-vdW and RPBE are single points on those structures. optB88-vdW is close kin to rev-vdW-DF2, so their agreement shows little, and RPBE has no dispersion, so it binds large fragments too weakly. A star marks what is adsorbed. Each fragment is alone in its cell on a clean face, where a film that grows is crowded and rough. Energies are electronic, with no zero-point energy unless they say so. The slab is Al32Ir32, with its lowest 32 atoms held, in a cell of 1.02 nm² by 25 Å, with a dipole correction. Its k-mesh is 2×2 shifted for structures and 3×3 for energies, which are extrapolated from a Gaussian smearing of 0.2 eV. Each energy had a search for lower electronic states. rev-vdW-DF2's also tested for a magnet, and the other methods have spin only where it found one. Free molecules and solids were relaxed in rev-vdW-DF2 too, in cells and meshes of their own, and each method has one cutoff for them and the slab. Atoms count as bonded within 1.22 times the sum of their covalent radii plus 0.1 Å, and hollows of different stacking aren't told apart. Wavenumbers are with the slab held still, so by the reduced mass the stretch of a bond to one of its atoms is too low, by up to about half where that atom is much the lighter.", "search": "The learned potential PET-MAD relaxed 112 starts, which were made by docking it at random sites. It then tried 96 changes to the lowest. Another learned potential relaxed 144 more starts. DFT relaxed 5 of the proposed structures.", "known_errors": ["Against 9 binding energies of H, O and small molecules on Ru, Rh and Ir, derived from measurements, the mean absolute error was 0.33 eV (29% of the mean size) in rev-vdW-DF2, 0.49 (43%) in r²SCAN+rVV10, 0.33 (29%) in optB88-vdW and 0.29 (25%) in RPBE. In rev-vdW-DF2, all of them were too strong. RPBE's error is mostly that of NH₃ and two alkanes, which it binds too weakly or not at all. In rev-vdW-DF2, 7 differences between them of over 0.2 eV (0.61 on average) were 25% off, and 100% had the right sign. So rev-vdW-DF2 missed our pass mark (0.2 eV and 25%, with differences under 50% off and 85% right in sign). Trends between faces are barely tested. No measured case had a halogen, a precursor or a large ligand, or was on Mo or a compound.", "In all 26 whole reactions that were checked against tabulated enthalpies (of metal halides, carbonyls and RuO₄), all four methods put the way from the gaseous precursor to the film too far uphill, by a mean 1.6 to 1.9 eV a molecule (47% to 57% of the mean size). Their spread doesn't show this error, and how it's shared among the steps is unknown.", "A random 75 early fragments were searched again, about three times as hard and from another seed. In rev-vdW-DF2 that found a state over 0.1 eV lower (3% of a mean formation energy) in 6 of them, by at most 0.8 eV. The larger ones among them had had about 50 to 65 starts on PET-MAD, where later ones have 112."], "first_starts_that_became_something_else_on_PET-MAD": {"Al(C2H5)2* + CH2CHCH2*": 19, "Al(CH2CHCH2)(C2H5)* + C2H5*": 12, "Al(CH2CHCH)(C2H5)2* + H*": 1}, "adsorption_energy_eV": {"reaction": "Al(CH2CHCH2)(C2H5)2(g) → Al(CH2CHCH2)(C2H5)2*", "rev-vdW-DF2": -2.94, "r²SCAN+rVV10": -3.39, "optB88-vdW": -2.77, "RPBE": -1.14, "range": "2.25 eV, 88% of their mean size (0.62 eV without RPBE)", "signs": "agree"}, "formation_energy_eV": {"reaction": "Al(solid) + 7 CH4(g) → Al(CH2CHCH2)(C2H5)2* + 6.5 H2(g)", "rev-vdW-DF2": 3.22, "r²SCAN+rVV10": 3.4, "optB88-vdW": 3.16, "RPBE": 5.81, "range": "2.65 eV, 68% of their mean size (0.24 eV without RPBE)", "signs": "agree"}, "desorption": {"about": "Whole, by detailed balance with an ideal gas, assuming that every collision sticks with no barrier, on 15 sites a nm². It may react sooner. The adsorbate's atoms vibrate harmonically on a rigid slab, with imaginary modes and those under 50 cm⁻¹ raised to that, which understates the entropy of what is loosely bound.", "°C": [200, 300, 400], "rev-vdW-DF2_zero_point_change_on_adsorbing_eV": 0.04, "free_energy_of_adsorption_at_10_Pa_eV": {"rev-vdW-DF2": [-1.33, -1.0, -0.67], "r²SCAN+rVV10": [-1.78, -1.45, -1.13], "optB88-vdW": [-1.17, -0.84, -0.51], "RPBE": [0.47, 0.8, 1.12]}, "log10_rate_constant_per_s": {"rev-vdW-DF2": [-10.3, -5.0, -1.2], "r²SCAN+rVV10": [-15.1, -9.0, -4.6], "optB88-vdW": [-8.6, -3.6, 0.0], "RPBE": [8.8, 10.8, 12.2], "range": [23.9, 19.8, 16.8], "range_without_RPBE": [6.5, 5.4, 4.6]}}, "in_rev-vdW-DF2": {"bonded": "Al to 1 Al and 2 Ir; C to 1 Ir (×3); C to 1 Al", "bonds_to_the_slab_Å": {"Al1–Ir(s)": [2.53, 2.67], "Al1–Al(s)": [2.62], "C9–Ir(s)": [2.24], "C16–Ir(s)": [2.2], "C19–Ir(s)": [2.25], "C21–Al(s)": [2.46]}, "own_bonds_Å": {"Al1–C2": 1.99, "C2–C5": 1.54, "Al1–C9": 2.4, "C9–C12": 1.53, "C16–C19": 1.43, "Al1–C21": 2.13, "C19–C21": 1.51}, "bader_charge_e": 0.21, "bader_charges_e": {"Al1": 2.15, "C2": -0.63, "C5": 0.03, "C9": -0.28, "C12": 0.02, "C16": -0.13, "C19": -0.11, "C21": -0.7}, "work_function_eV": {"clean": 5.22, "with_it": 4.42}, "d_band_centre_of_the_bonded_atoms_when_clean_eV": -1.69, "largest_move_of_a_slab_atom_Å": 0.25, "wavenumbers_cm-1": "58 72 93 103 117 125 150 159 194 219 225 233 236 262 287 294 316 372 404 452 519 578 595 623 642 797 890 902 913 935 947 957 976 986 995 1017 1059 1154 1161 1181 1183 1190 1214 1318 1360 1367 1371 1391 1414 1422 1431 1441 1447 1453 2804 2842 2899 2902 2909 2912 2914 2946 2948 2951 2966 2975 2987 2992 3062", "poses_and_their_eV_above_it_on_the_structures_mesh": [["Al to 1 Al and 2 Ir; C to 1 Ir (×3); C to 1 Al", 0.0], ["Al to 1 Al and 2 Ir; C to 1 Ir (×3); C to 1 Al", 0.02], ["Al to 1 Al and 2 Ir; C to 1 Ir (×3); C to 1 Al", 0.17]], "structure_Å": "Al1 0.00 0.00 1.93; C2 0.23 -1.10 3.56; H3 0.51 -0.45 4.41; H4 1.06 -1.81 3.42; C5 -1.06 -1.88 3.91; H6 -1.92 -1.20 4.06; H7 -0.95 -2.47 4.83; H8 -1.34 -2.57 3.10; C9 1.85 1.51 2.17; H10 0.97 1.56 2.85; H11 2.14 2.57 2.15; C12 2.96 0.73 2.89; H13 3.96 0.97 2.48; H14 2.86 -0.36 2.81; H15 2.98 0.99 3.96; C16 -2.53 3.82 2.05; H17 -3.48 3.40 2.39; H18 -2.35 4.85 2.39; C19 -1.40 2.94 1.97; H20 -0.44 3.41 2.23; C21 -1.47 1.48 2.36; H22 -1.22 1.41 3.44; H23 -2.51 1.11 2.28; Al(s) -1.28 1.11 -0.07; Ir(s) 1.46 1.14 0.00; Ir(s) -0.34 -1.34 -0.19; Ir(s) -2.07 3.55 -0.08"}, "run_times": ["a search for a fragment's poses with the learned potential PET-MAD (87 atoms): 677 s on 16 vCPUs (AMD EPYC).", "relaxations with a learned potential, and not DFT (87 atoms): 35 s on one shared H100.", "rev-vdW-DF2 relaxation of a slab, 6 runs (64 to 87 atoms): 18 to 200 s each on 16 vCPUs (AMD EPYC, Intel Xeon).", "rev-vdW-DF2 single point on a slab, with a search for lower electronic states, 3 runs (64 to 87 atoms): 13 to 773 s each on 16 vCPUs (AMD EPYC, Intel Xeon).", "r²SCAN+rVV10 single point on a slab, with a search for lower electronic states, 2 runs (64 to 87 atoms): 79 to 170 s each on 16 vCPUs (AMD EPYC).", "optB88-vdW single point on a slab, with a search for lower electronic states, 2 runs (64 to 87 atoms): 30 to 93 s each on 16 vCPUs (AMD EPYC, Intel Xeon).", "RPBE single point on a slab, with a search for lower electronic states, 2 runs (64 to 87 atoms): 19 to 49 s each on 16 vCPUs (AMD EPYC).", "rev-vdW-DF2 force constants of an adsorbate by finite differences in the DFT code, 4 runs (87 atoms): 319 to 1,030 s each on 16 vCPUs (AMD EPYC, Intel Xeon)."]}